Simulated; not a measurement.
{"formula": "Mg2Ge", "space_group": "Fm-3m", "property": "dielectric response", "method": {"name": "r²SCAN perturbation theory, at 0 K", "program": "dft", "known_error": "In our tests against measurements, in r²SCAN, electronic permittivities of main-group and closed-shell compounds were typically 4% too high (65 crystals), and static ones under 20 were 4% off (85, mostly measured at room temperature)."}, "notes": ["In our tests on crystals that have gaps under 1.5 eV and no Pb or Bi, the electronic permittivity was up to 40% off.", "The indices and the reflectance, at normal incidence, hold well below the gap and above the vibrations, and the polarisability is by Clausius and Mossotti's relation.", "The listed frequencies are harmonic, at Γ and transverse, with each degenerate set given once. Stability away from Γ wasn't calculated."], "caution": "The crystal's structure or ground state is in some doubt; see the notes after the results.", "structure": {"cell": {"a": 6.367}, "sites": [["Mg", "8c", 0.25, 0.25, 0.25], ["Ge", "4a", 0, 0, 0]], "relaxed_in": "r²SCAN", "starting_structure": "a measured one from the Crystallography Open Database"}, "values": {"static_permittivity": 19.6, "electronic_permittivity": 13.0, "ionic_permittivity": 6.6, "refractive_index": 3.61, "principal_refractive_indices": [3.61, 3.61, 3.61], "birefringence": 0.0, "reflectance_below_the_gap": 0.321, "electronic_polarisability_Å3_per_formula_unit": 12.3, "static_permittivity_tensor": [[19.6, 0, 0], [0, 19.6, 0], [0, 0, 19.6]], "electronic_permittivity_tensor": [[13.0, 0, 0], [0, 13.0, 0], [0, 0, 13.0]], "born_charges_e": [{"site": "Mg", "mean": 1.74}, {"site": "Ge", "mean": -3.49}], "infrared_active_frequencies_cm-1": [220], "permittivity_that_each_adds": [6.6], "other_optical_frequencies_cm-1": [262], "highest_polar_longitudinal_frequency_cm-1": 270}, "measured": ["The measured static permittivity is 21.7 (quoted by Shaposhnikov et al., Journal of the Belarusian State University. Physics, 2017).", "A static permittivity can change greatly with temperature where a phonon is soft.", "Measured: electronic permittivity 13.9.", "Measured: refractive index 3.9 (at 550 nm, approximate value)."], "ground_state": {"method": "r²SCAN", "program": "dft", "energy_above_hull_meV_per_atom": 0, "magnetic_order": "none"}, "notes_on_the_results": {"notes": ["The ions' part of the static permittivity comes from the vibration at 220 cm⁻¹, whose kinetic energy is 60% Mg and 40% Ge.", "The lowest optical vibration's kinetic energy is 60% Mg and 40% Ge, and the highest one's 100% Mg.", "The structure's symmetry forbids piezoelectricity.", "The remaining notes are on the crystal's structure and ground state.", "In r²SCAN, a gap as narrow as this crystal's is often half the real one, or less."]}, "run_times": {"this_property": ["r²SCAN DFPT Γ-point phonons, permittivity and Born charges with their ground state (3 atoms, 6×6×6 k-mesh, 8×8×8 k-mesh for the field's response in a reduced basis): 43 s on 4 vCPUs (Intel Xeon)."]}}